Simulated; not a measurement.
{"formula": "MgAl6O10", "space_group": "Cm", "property": "large polarons", "method": {"name": "r²SCAN, by Fröhlich's model and Feynman's solution of it, from the band masses, the Born charges and the vibrations at Γ", "program": "dft", "known_error": "In our tests on six simple semiconductors and halides, the electrons' coupling lay within 20% of the value that follows from measurements in five (listed by Devreese, arXiv:cond-mat/0004497) and was half of it in CuCl (whose measured phonon we took from memory), and holes, edges of d or f bands and compounds of Pb, Bi or Po weren't tested."}, "notes": ["Masses are in electron masses, at the polar phonons' energy from each band edge, and α is the Fröhlich coupling. The model leaves out short-range forces, which can trap a carrier whatever its α.", "The remaining notes are on the crystal's structure and ground state.", "The gap in r²SCAN is typically 20 to 30% too narrow, by our tests."], "caution": "The crystal's structure or ground state is in some doubt; see the notes after the results.", "values": {"electron_frohlich_coupling": 2.21, "electron_polaron_binding_meV": 227, "electron_polaron_mass_m_e": 1.1, "hole_frohlich_coupling": null, "hole_polaron_binding_meV": null, "hole_polaron_mass_m_e": null, "mean_longitudinal_polar_phonon_meV": 100}, "structure": {"cell": {"a": 9.772, "b": 5.668, "c": 23.122, "beta": 98.43}, "sites": [["Mg", "2a", 0.0014, 0, 0], ["Mg", "2a", 0.0565, 0, 0.1552], ["Mg", "2a", 0.4064, 0, 0.2056], ["Mg", "2a", 0.6505, 0, 0.9487], ["Al", "2a", 0.1205, 0, 0.8731], ["Al", "2a", 0.1471, 0, 0.3892], ["Al", "2a", 0.1929, 0, 0.6063], ["Al", "2a", 0.2476, 0, 0.7504], ["Al", "2a", 0.3262, 0, 0.9753], ["Al", "2a", 0.4649, 0, 0.3614], ["Al", "2a", 0.5103, 0, 0.578], ["Al", "2a", 0.5286, 0, 0.0781], ["Al", "2a", 0.6003, 0, 0.8072], ["Al", "2a", 0.7314, 0, 0.1799], ["Al", "2a", 0.7262, 0, 0.6832], ["Al", "2a", 0.8044, 0, 0.4115], ["Al", "2a", 0.8566, 0, 0.5557], ["Al", "2a", 0.9334, 0, 0.2834], ["Al", "4b", 0.0799, 0.2503, 0.484], ["Al", "4b", 0.1841, 0.2521, 0.283], ["Al", "4b", 0.2792, 0.2495, 0.0781], ["Al", "4b", 0.3751, 0.2547, 0.8732], ["Al", "4b", 0.4724, 0.2554, 0.6842], ["O", "2a", 0.0705, 0, 0.7211], ["O", "2a", 0.088, 0, 0.2428], ["O", "2a", 0.1643, 0, 0.5293], ["O", "2a", 0.196, 0, 0.0321], ["O", "2a", 0.2768, 0, 0.3326], ["O", "2a", 0.2748, 0, 0.8282], ["O", "2a", 0.3776, 0, 0.1225], ["O", "2a", 0.3814, 0, 0.6306], ["O", "2a", 0.4546, 0, 0.924], ["O", "2a", 0.494, 0, 0.4364], ["O", "2a", 0.5704, 0, 0.7256], ["O", "2a", 0.6024, 0, 0.2367], ["O", "2a", 0.6694, 0, 0.5311], ["O", "2a", 0.6815, 0, 0.0366], ["O", "2a", 0.7765, 0, 0.8329], ["O", "2a", 0.7836, 0, 0.3305], ["O", "2a", 0.8623, 0, 0.1289], ["O", "2a", 0.8739, 0, 0.6348], ["O", "2a", 0.972, 0, 0.9168], ["O", "2a", 0.9913, 0, 0.4322], ["O", "4b", 0.026, 0.2492, 0.8327], ["O", "4b", 0.0377, 0.2356, 0.3307], ["O", "4b", 0.1152, 0.2722, 0.6317], ["O", "4b", 0.1391, 0.2776, 0.1289], ["O", "4b", 0.2163, 0.2502, 0.4307], ["O", "4b", 0.2349, 0.219, 0.9241], ["O", "4b", 0.3254, 0.2776, 0.2368], ["O", "4b", 0.3197, 0.2502, 0.7209], ["O", "4b", 0.4214, 0.2247, 0.032], ["O", "4b", 0.4408, 0.2498, 0.5326]], "relaxed_in": "r²SCAN", "starting_structure": "a calculated one from the Materials Project"}, "ground_state": {"method": "r²SCAN", "program": "dft", "energy_above_hull_meV_per_atom": 38, "magnetic_order": "none"}, "notes_on_the_results": {"notes": ["ε∞ is 2.95 and ε₀ is 8.36, and 1/ε∞ − 1/ε₀, as a mean over directions, is 0.219. The longitudinal polar modes that screen most lie between 76 and 114 meV.", "Electrons: the conductivity mass is 0.63, and α uses ⟨√m⟩² = 0.73. Summed over the polar modes, α is 2.21, and with a mean phonon of 100 meV the length √(ħ/2mω) is 7.2 Å. The polaron is bound by 227 meV, and its mass is 1.1. With the band's anisotropy, the coupling adds to the polaron's mass, to first order, as α = 2.77 would in a round band. By direction and band, the masses run from about 0.41 to 5.0 or more, so one mass stands for them only roughly.", "Holes: by our interpolation, one of their bands is flat, or curves the other way, in some direction, so no mass is given, and the model isn't applied.", "Each band within 0.12 eV of an edge is calculated out to 0.4 Å⁻¹ from it, and interpolated smoothly between the calculated directions. The conductivity mass is from the carriers' mean squared speed in those bands, by Boltzmann's weights. Their kT is set to two fifths of the phonons' energy, so that a parabolic band's current would be carried at that energy.", "For the coupling and the range of masses, a band is taken as a parabola in each direction, which understates α and the polaron's mass where it flattens further out. Where it doesn't reach the phonons' energy, the parabola is fitted where it comes nearest to that, and is rough. In the coupling, a split-off band counts by its Boltzmann factor at 300 K, or is left out if it's over 0.04 eV away and flat in some direction. A polaron's mass is the conductivity mass times the factor that Feynman's whole solution gives for the ellipsoid that best fits its band.", "The remaining notes are on the crystal's structure and ground state.", "Learned potentials relaxed some other structures of this formula and put them higher, and DFT didn't calculate them, so one may still be lower."]}, "run_times": {"this_property": ["r²SCAN DFPT Γ-point phonons, permittivity and Born charges with their ground state (68 atoms, 16 k-points, further k-points of its own for the field's response): 18 min on 16 vCPUs (Intel Xeon).", "r²SCAN single point with band energies, 4 runs (68 atoms, 16 k-points): from 15 s (bands at 10 k-points) to 4.4 min (bands at 189 k-points) on 16 vCPUs, summing to 7.2 min.", "Together these used 6.6 vCPU-hours."]}}